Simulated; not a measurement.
{"formula": "YZn10Ga2", "space_group": "Fmmm", "property": "orbital make-up of the electronic states", "method": {"name": "r²SCAN, with Löwdin's projections of the states", "program": "our DFT code", "known_error": "In our tests on 61 crystals, our DFT code and VASP agreed within 0.05 eV on a centre and 1 point on a share nine times in ten, but another choice of orbitals often changes a share by 10 to 60% of itself, and typically moves a centre by 0.1 eV, or by 0.3 for an early metal's d and 0.7 for a metal's p."}, "notes": ["Our DFT code projects the states on free atoms' orbitals, made orthogonal by Löwdin's method, and our own script averages over energy, so counts and shares are approximate.", "A shell's centre is the mean energy of the middle 80% of its filled states, over all its element's atoms, and its marks are the means around their 10% and 90% points. Its count includes its share of the bonds, so a formally empty shell has one too.", "In our tests against measurement (in arXiv:1505.05245 and arXiv:2007.11150), r²SCAN put the d states of Zn and Cd 1.6 to 3.2 eV too high.", "Energies are from the Fermi level, and states are counted down to −17 eV. A shell may have gaps between its marks, so its centre is a mean and needn't be a level. Weight in a distant band can pull a mark far out, and the centre too.", "Densities of states are of both spins, and are converged to about 5%, except beside narrow peaks and in dips. Those at the Fermi level are averaged over about 0.1 eV, so beside a steep edge they take in its tail.", "The d shell of Y is wide enough to take in part of the neighbours' states, so its weight in the filled states and at the Fermi level can be too high."], "caution": "Some of these results are doubtful; see the notes after them.", "structure": {"cell": {"a": 5.307, "b": 12.287, "c": 12.411}, "sites": [["Y", "4a", 0, 0, 0], ["Zn", "8d", 0.25, 0, 0.25], ["Zn", "16m", 0, 0.1073, 0.3899], ["Zn", "16m", 0, 0.176, 0.1804], ["Ga", "8e", 0.25, 0.25, 0]], "relaxed_in": "r²SCAN", "starting_structure": "a calculated one from the Alexandria database"}, "values": {"filled_shells": {"Y 4d": {"electrons_per_atom": 2.9, "centre_eV": -2.42, "lower_mark_eV": -7.1, "upper_mark_eV": -0.5}, "Zn 3d": {"electrons_per_atom": 10.0, "centre_eV": -8.01, "lower_mark_eV": -8.7, "upper_mark_eV": -7.5}, "Ga 4s": {"electrons_per_atom": 1.3, "centre_eV": -7.29, "lower_mark_eV": -11.0, "upper_mark_eV": -2.1}, "Ga 4p": {"electrons_per_atom": 3.2, "centre_eV": -4.44, "lower_mark_eV": -9.0, "upper_mark_eV": -1.2}}, "states_at_the_fermi_level_per_eV_per_atom": 0.26, "mean_states_per_eV_per_atom_in_ranges_from_the_fermi_level": {"−1.5 to 0 eV": 0.27, "−0.3 to 0 eV": 0.25, "0 to 0.3 eV": 0.22, "0 to 1.5 eV": 0.27}, "shares_at_the_fermi_level_percent": {"Y 4d": 19, "Ga 4p": 14, "Ga 4s": 5, "Zn 3d": 2, "the rest": 60}, "states_at_the_fermi_level_per_eV_per_atom_of_its_element": {"Y 4d": 0.63, "Zn 3d": 0.008, "Ga 4s": 0.089, "Ga 4p": 0.23}}, "ground_state": {"method": "r²SCAN", "program": "our DFT code", "energy_above_hull_meV_per_atom": 50, "magnetic_order": "none"}, "notes_on_the_results": {"notes": ["Within 1.5 eV of the Fermi level the density of states, per eV and atom and averaged over about 0.1 eV, is highest (0.41) at the upper end of that range. Within 1.5 eV of the Fermi level it is lowest (0.19) at −0.60 eV.", "The rest of the states lies in shells that aren't named, such as most elements' outer s, or in no orbital, as between the atoms. At the Fermi level it is so large that the named shells are a poor description. Most metals' empty p shells aren't projected on, so their neighbours' counts and shares take in part of that weight."]}, "run_times": {"this_property": ["Our DFT code, r²SCAN single point with density of states (13 atoms, 8×8×8 k-mesh, 15×15×15 k-mesh for the density of states): 61 s on 16 vCPUs (AMD EPYC)."]}}